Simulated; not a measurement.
{"material": "amorphous Y₀.₇Lu₀.₃O₁.₅ on GaN", "family": "amorphous insulators on GaN and silicon carbide", "design": {"channel": "GaN", "host": "Y", "guest": "Lu", "share": 0.3, "nitrogen": 0}, "what": "one periodic stack of amorphous Y₀.₇Lu₀.₃O₁.₅ and GaN(0001), with two interfaces", "formula": "Ga120Lu12Y28H18N120O69", "method": "Quenched from the melt with the learned potential PET-MAD, and partly relaxed in r²SCAN with the channel's inner planes held. The barriers use this stack's line-up, HSE06 edges for the channel, and dielectric-dependent PBE0 edges for the vibrating glass. The channel is two mirrored halves, whose backs are capped with hydrogen and face each other across a gap.", "check_against_measurements": {"summary": "Barriers for holes were compared with 18 photoemission values from three groups, mostly of simple oxides on GaN. A change of insulator within one group's values was 0.63 eV off, against 1.03 eV for predicting no change, but among the metal oxides alone it was hardly better than predicting no change. Barriers for electrons failed the same check (1.6 eV off, no better than no change), and oxynitrides, the interface's own dipole and the other properties are unchecked.", "properties": {"barrier for holes": {"bar": "missed, with an error in a change of 0.63 eV, where 0.5 was allowed and predicting no change gives 1.03", "least_change_taken_as_resolved": "0.65 eV"}}, "failed": {"barrier for electrons": "an error in a change of 1.63 eV, against a bar of 0.50 and 1.60 for predicting no change"}}, "known_limit": "Against 12 measured cases on GaN and SiC, ten of this method's conduction edges were within about 0.8 eV, as often high as low. MgO's was about 3 eV too low, and that of an oxide of Al and Ti 1.5 eV too high. So a change in the barrier for electrons between insulators was no better than predicting none.", "caveats": ["By our own rule, a cell is partly crystallised if its cations' strongest Bragg peak is over half a perfect crystal's. Glassy ones have 0.15 to 0.4 of it, and some lie between.", "The hybrid's gaps of these glasses can miss those of real films by about 2 eV either way. Silica's is 9.9 eV against a measured 8.9 (Afanas'ev and Stesmans, 2000), and MgO's barriers on GaN are 2.3 eV for holes and 0.1 for electrons, against a measured 1.2 and 2.8 (Supardan and colleagues, 2019)."], "quench_ps": 13.8, "partly_crystallised": false, "strongest_bragg_peak_of_the_cations": 0.287, "barriers_ev": {"electrons": 1.063, "holes": 1.393}, "r2scan_gap_at_one_k_point_ev": 2.326, "largest_force_left_ev_angstrom": 0.061, "structure_from_learned_potential": {"lattice_angstrom": [[9.567, 5.524, 0.0], [-9.567, 5.524, 0.0], [0.0, 0.0, 45.556]], "sites_fractional": [["Ga", 0.0034, 0.4954, 0.6172], ["Ga", 0.1659, 0.8316, 0.6157], ["Ga", 0.9947, 0.9937, 0.6184], ["Ga", 0.168, 0.3287, 0.6171], ["Ga", 0.3363, 0.6648, 0.6169], ["Ga", 0.3304, 0.1619, 0.6168], ["Ga", 0.5017, 0.4974, 0.607], ["Ga", 0.6668, 0.831, 0.6167], ["Ga", 0.4995, 0.0, 0.6173], ["Ga", 0.6688, 0.3313, 0.6158], ["Ga", 0.8363, 0.6628, 0.6165], ["Ga", 0.8327, 0.1638, 0.615], ["N", 0.1681, 0.6635, 0.6025], ["N", 0.3337, 0.9981, 0.6018], ["N", 0.1634, 0.1609, 0.6028], ["N", 0.3334, 0.4966, 0.6015], ["N", 0.5006, 0.8326, 0.6026], ["N", 0.4991, 0.3287, 0.6014], ["N", 0.6692, 0.6651, 0.6016], ["N", 0.8324, 0.996, 0.6018], ["N", 0.666, 0.1647, 0.6015], ["N", 0.8369, 0.4971, 0.6021], ["N", 0.9984, 0.8304, 0.6019], ["N", 0.003, 0.3307, 0.6019], ["Ga", 0.1665, 0.6662, 0.5595], ["Ga", 0.3337, 0.9995, 0.5592], ["Ga", 0.1656, 0.1653, 0.5598], ["Ga", 0.3309, 0.4996, 0.5581], ["Ga", 0.5002, 0.8338, 0.5596], ["Ga", 0.4997, 0.3302, 0.558], ["Ga", 0.6695, 0.6691, 0.5581], ["Ga", 0.834, 0.9997, 0.5592], ["Ga", 0.6664, 0.1658, 0.559], ["Ga", 0.8344, 0.4998, 0.5593], ["Ga", 0.0002, 0.8338, 0.5593], ["Ga", 0.0003, 0.3332, 0.5592], ["N", 0.0, 0.5, 0.5448], ["N", 0.1667, 0.8333, 0.5448], ["N", 0.0, 0.0, 0.5448], ["N", 0.1667, 0.3333, 0.5448], ["N", 0.3333, 0.6667, 0.5448], ["N", 0.3333, 0.1667, 0.5448], ["N", 0.5, 0.5, 0.5448], ["N", 0.6667, 0.8333, 0.5448], ["N", 0.5, 0.0, 0.5448], ["N", 0.6667, 0.3333, 0.5448], ["N", 0.8333, 0.6667, 0.5448], ["N", 0.8333, 0.1667, 0.5448], ["Ga", 0.0, 0.5, 0.5019], ["Ga", 0.1667, 0.8333, 0.5019], ["Ga", 0.0, 0.0, 0.5019], ["Ga", 0.1667, 0.3333, 0.5019], ["Ga", 0.3333, 0.6667, 0.5019], ["Ga", 0.3333, 0.1667, 0.5019], ["Ga", 0.5, 0.5, 0.5019], ["Ga", 0.6667, 0.8333, 0.5019], ["Ga", 0.5, 0.0, 0.5019], ["Ga", 0.6667, 0.3333, 0.5019], ["Ga", 0.8333, 0.6667, 0.5019], ["Ga", 0.8333, 0.1667, 0.5019], ["N", 0.1667, 0.6667, 0.4878], ["N", 0.3333, 1.0, 0.4878], ["N", 0.1667, 0.1667, 0.4878], ["N", 0.3333, 0.5, 0.4878], ["N", 0.5, 0.8333, 0.4878], ["N", 0.5, 0.3333, 0.4878], ["N", 0.6667, 0.6667, 0.4878], ["N", 0.8333, 1.0, 0.4878], ["N", 0.6667, 0.1667, 0.4878], ["N", 0.8333, 0.5, 0.4878], ["N", 0.0, 0.8333, 0.4878], ["N", 1.0, 0.3333, 0.4878], ["Ga", 0.1667, 0.6667, 0.4449], ["Ga", 0.3333, 1.0, 0.4449], ["Ga", 0.1667, 0.1667, 0.4449], ["Ga", 0.3333, 0.5, 0.4449], ["Ga", 0.5, 0.8333, 0.4449], ["Ga", 0.5, 0.3333, 0.4449], ["Ga", 0.6667, 0.6667, 0.4449], ["Ga", 0.8333, 1.0, 0.4449], ["Ga", 0.6667, 0.1667, 0.4449], ["Ga", 0.8333, 0.5, 0.4449], ["Ga", 0.0, 0.8333, 0.4449], ["Ga", 1.0, 0.3333, 0.4449], ["N", 0.0, 0.5, 0.4308], ["N", 0.1667, 0.8333, 0.4308], ["N", 0.0, 0.0, 0.4308], ["N", 0.1667, 0.3333, 0.4308], ["N", 0.3333, 0.6667, 0.4308], ["N", 0.3333, 0.1667, 0.4308], ["N", 0.5, 0.5, 0.4308], ["N", 0.6667, 0.8333, 0.4308], ["N", 0.5, 0.0, 0.4308], ["N", 0.6667, 0.3333, 0.4308], ["N", 0.8333, 0.6667, 0.4308], ["N", 0.8333, 0.1667, 0.4308], ["Ga", 0.0, 0.5, 0.3879], ["Ga", 0.1667, 0.8333, 0.3879], ["Ga", 0.0, 0.0, 0.3879], ["Ga", 0.1667, 0.3333, 0.3879], ["Ga", 0.3333, 0.6667, 0.3879], ["Ga", 0.3333, 0.1667, 0.3879], ["Ga", 0.5, 0.5, 0.3879], ["Ga", 0.6667, 0.8333, 0.3879], ["Ga", 0.5, 0.0, 0.3879], ["Ga", 0.6667, 0.3333, 0.3879], ["Ga", 0.8333, 0.6667, 0.3879], ["Ga", 0.8333, 0.1667, 0.3879], ["N", 0.1667, 0.6667, 0.3738], ["N", 0.3333, 1.0, 0.3738], ["N", 0.1667, 0.1667, 0.3738], ["N", 0.3333, 0.5, 0.3738], ["N", 0.5, 0.8333, 0.3738], ["N", 0.5, 0.3333, 0.3738], ["N", 0.6667, 0.6667, 0.3738], ["N", 0.8333, 1.0, 0.3738], ["N", 0.6667, 0.1667, 0.3738], ["N", 0.8333, 0.5, 0.3738], ["N", 0.0, 0.8333, 0.3738], ["N", 1.0, 0.3333, 0.3738], ["H", 0.3333, 1.0, 0.3514], ["H", 0.1667, 0.1667, 0.3514], ["H", 0.3333, 0.5, 0.3514], ["H", 0.5, 0.8333, 0.3514], ["H", 0.6667, 0.6667, 0.3514], ["H", 0.6667, 0.1667, 0.3514], ["H", 0.8333, 0.5, 0.3514], ["H", 0.0, 0.8333, 0.3514], ["H", 1.0, 0.3333, 0.3514], ["Ga", 0.0056, 0.5085, 0.0002], ["Ga", 0.1689, 0.8388, 0.9992], ["Ga", 0.9956, 0.0026, 0.9966], ["Ga", 0.1677, 0.3418, 0.0008], ["Ga", 0.3371, 0.676, 0.0012], ["Ga", 0.3242, 0.17, 0.9989], ["Ga", 0.4954, 0.4969, 0.9993], ["Ga", 0.6665, 0.8336, 0.0004], ["Ga", 0.5015, 0.0042, 0.0098], ["Ga", 0.6605, 0.3333, 0.9996], ["Ga", 0.8298, 0.6675, 0.9975], ["Ga", 0.8364, 0.1709, 0.9993], ["N", 0.169, 0.6741, 0.0149], ["N", 0.3338, 0.0065, 0.0142], ["N", 0.1594, 0.1687, 0.014], ["N", 0.3359, 0.5076, 0.0145], ["N", 0.5039, 0.8385, 0.0161], ["N", 0.4952, 0.3309, 0.0143], ["N", 0.6642, 0.665, 0.0137], ["N", 0.8318, 0.0027, 0.0137], ["N", 0.6697, 0.1716, 0.0146], ["N", 0.8313, 0.5007, 0.0127], ["N", 0.9986, 0.8365, 0.0121], ["N", 0.9984, 0.3382, 0.0144], ["Ga", 0.1668, 0.6675, 0.0572], ["Ga", 0.3307, 0.0008, 0.0578], ["Ga", 0.1648, 0.1663, 0.0565], ["Ga", 0.3341, 0.5006, 0.057], ["Ga", 0.5007, 0.8317, 0.0586], ["Ga", 0.4992, 0.3329, 0.0567], ["Ga", 0.6666, 0.6657, 0.0564], ["Ga", 0.834, 0.0005, 0.0564], ["Ga", 0.6701, 0.17, 0.058], ["Ga", 0.8334, 0.5009, 0.0561], ["Ga", 0.999, 0.8339, 0.0556], ["Ga", 0.0001, 0.3342, 0.0569], ["N", 0.0, 0.5, 0.0711], ["N", 0.1667, 0.8333, 0.0711], ["N", 0.0, 0.0, 0.0711], ["N", 0.1667, 0.3333, 0.0711], ["N", 0.3333, 0.6667, 0.0711], ["N", 0.3333, 0.1667, 0.0711], ["N", 0.5, 0.5, 0.0711], ["N", 0.6667, 0.8333, 0.0711], ["N", 0.5, 0.0, 0.0711], ["N", 0.6667, 0.3333, 0.0711], ["N", 0.8333, 0.6667, 0.0711], ["N", 0.8333, 0.1667, 0.0711], ["Ga", 0.0, 0.5, 0.114], ["Ga", 0.1667, 0.8333, 0.114], ["Ga", 0.0, 0.0, 0.114], ["Ga", 0.1667, 0.3333, 0.114], ["Ga", 0.3333, 0.6667, 0.114], ["Ga", 0.3333, 0.1667, 0.114], ["Ga", 0.5, 0.5, 0.114], ["Ga", 0.6667, 0.8333, 0.114], ["Ga", 0.5, 0.0, 0.114], ["Ga", 0.6667, 0.3333, 0.114], ["Ga", 0.8333, 0.6667, 0.114], ["Ga", 0.8333, 0.1667, 0.114], ["N", 0.1667, 0.6667, 0.1281], ["N", 0.3333, 1.0, 0.1281], ["N", 0.1667, 0.1667, 0.1281], ["N", 0.3333, 0.5, 0.1281], ["N", 0.5, 0.8333, 0.1281], ["N", 0.5, 0.3333, 0.1281], ["N", 0.6667, 0.6667, 0.1281], ["N", 0.8333, 1.0, 0.1281], ["N", 0.6667, 0.1667, 0.1281], ["N", 0.8333, 0.5, 0.1281], ["N", 0.0, 0.8333, 0.1281], ["N", 1.0, 0.3333, 0.1281], ["Ga", 0.1667, 0.6667, 0.171], ["Ga", 0.3333, 1.0, 0.171], ["Ga", 0.1667, 0.1667, 0.171], ["Ga", 0.3333, 0.5, 0.171], ["Ga", 0.5, 0.8333, 0.171], ["Ga", 0.5, 0.3333, 0.171], ["Ga", 0.6667, 0.6667, 0.171], ["Ga", 0.8333, 1.0, 0.171], ["Ga", 0.6667, 0.1667, 0.171], ["Ga", 0.8333, 0.5, 0.171], ["Ga", 0.0, 0.8333, 0.171], ["Ga", 1.0, 0.3333, 0.171], ["N", 0.0, 0.5, 0.1851], ["N", 0.1667, 0.8333, 0.1851], ["N", 0.0, 0.0, 0.1851], ["N", 0.1667, 0.3333, 0.1851], ["N", 0.3333, 0.6667, 0.1851], ["N", 0.3333, 0.1667, 0.1851], ["N", 0.5, 0.5, 0.1851], ["N", 0.6667, 0.8333, 0.1851], ["N", 0.5, 0.0, 0.1851], ["N", 0.6667, 0.3333, 0.1851], ["N", 0.8333, 0.6667, 0.1851], ["N", 0.8333, 0.1667, 0.1851], ["Ga", 0.0, 0.5, 0.228], ["Ga", 0.1667, 0.8333, 0.228], ["Ga", 0.0, 0.0, 0.228], ["Ga", 0.1667, 0.3333, 0.228], ["Ga", 0.3333, 0.6667, 0.228], ["Ga", 0.3333, 0.1667, 0.228], ["Ga", 0.5, 0.5, 0.228], ["Ga", 0.6667, 0.8333, 0.228], ["Ga", 0.5, 0.0, 0.228], ["Ga", 0.6667, 0.3333, 0.228], ["Ga", 0.8333, 0.6667, 0.228], ["Ga", 0.8333, 0.1667, 0.228], ["N", 0.1667, 0.6667, 0.2421], ["N", 0.3333, 1.0, 0.2421], ["N", 0.1667, 0.1667, 0.2421], ["N", 0.3333, 0.5, 0.2421], ["N", 0.5, 0.8333, 0.2421], ["N", 0.5, 0.3333, 0.2421], ["N", 0.6667, 0.6667, 0.2421], ["N", 0.8333, 1.0, 0.2421], ["N", 0.6667, 0.1667, 0.2421], ["N", 0.8333, 0.5, 0.2421], ["N", 0.0, 0.8333, 0.2421], ["N", 1.0, 0.3333, 0.2421], ["H", 0.3333, 1.0, 0.2645], ["H", 0.1667, 0.1667, 0.2645], ["H", 0.3333, 0.5, 0.2645], ["H", 0.5, 0.8333, 0.2645], ["H", 0.6667, 0.6667, 0.2645], ["H", 0.6667, 0.1667, 0.2645], ["H", 0.8333, 0.5, 0.2645], ["H", 0.0, 0.8333, 0.2645], ["H", 1.0, 0.3333, 0.2645], ["O", 0.9865, 0.9098, 0.7182], ["Y", 0.5298, 0.3185, 0.8073], ["O", 0.9812, 0.9703, 0.6587], ["Y", 0.0153, 0.7248, 0.7444], ["O", 0.2019, 0.3823, 0.7796], ["Y", 0.1616, 0.9917, 0.6845], ["O", 0.9807, 0.5102, 0.8492], ["O", 0.8583, 0.1464, 0.7756], ["O", 0.8325, 0.1821, 0.9586], ["O", 0.2227, 0.7346, 0.9088], ["O", 0.876, 0.2269, 0.8287], ["O", 0.3297, 0.139, 0.7165], ["Y", 0.6345, 0.464, 0.7424], ["O", 0.2157, 0.8641, 0.776], ["O", 0.3355, 0.1614, 0.6568], ["O", 0.9153, 0.7779, 0.7848], ["Y", 0.1133, 0.952, 0.801], ["Y", 0.8334, 0.4898, 0.6838], ["O", 0.4725, 0.202, 0.8487], ["O", 0.0079, 0.4843, 0.6585], ["O", 0.1952, 0.8648, 0.9595], ["Y", 0.6724, 0.9929, 0.6821], ["O", 0.9375, 0.542, 0.9066], ["O", 0.8062, 0.6241, 0.7186], ["O", 0.5355, 0.5017, 0.7852], ["Y", 0.3431, 0.5414, 0.8122], ["O", 0.3632, 0.1699, 0.7783], ["O", 0.0923, 0.0689, 0.8393], ["Lu", 0.2744, 0.082, 0.8678], ["O", 0.4891, 0.4697, 0.9595], ["O", 0.7687, 0.2828, 0.8892], ["O", 0.6011, 0.4672, 0.901], ["O", 0.5103, 0.0164, 0.6578], ["Y", 0.2696, 0.2644, 0.7469], ["Lu", 0.7124, 0.0129, 0.8088], ["Y", 0.2056, 0.6987, 0.6835], ["O", 0.2925, 0.1705, 0.9595], ["O", 0.1733, 0.374, 0.9614], ["Y", 0.9825, 0.3208, 0.8704], ["O", 0.6931, 0.3328, 0.7781], ["Lu", 0.0018, 0.2969, 0.6824], ["Y", 0.7777, 0.9939, 0.9311], ["O", 0.8257, 0.6479, 0.6566], ["O", 0.3593, 0.7247, 0.9624], ["O", 0.1496, 0.397, 0.9024], ["O", 0.1647, 0.8326, 0.6558], ["Y", 0.5168, 0.8109, 0.7459], ["O", 0.0311, 0.5551, 0.7144], ["Y", 0.128, 0.2024, 0.9327], ["Y", 0.7112, 0.6907, 0.808], ["Y", 0.8763, 0.985, 0.7469], ["O", 0.005, 0.8042, 0.884], ["O", 0.6867, 0.8448, 0.7787], ["Y", 0.4695, 0.2867, 0.9316], ["O", 0.6736, 0.3201, 0.7152], ["O", 0.015, 0.5517, 0.7753], ["O", 0.5115, 0.5925, 0.8441], ["Lu", 0.2241, 0.5568, 0.9349], ["O", 0.4541, 0.4346, 0.7204], ["O", 0.9744, 0.0146, 0.9565], ["O", 0.1653, 0.3587, 0.717], ["O", 0.6559, 0.8236, 0.9606], ["Lu", 0.0543, 0.2183, 0.8071], ["O", 0.0782, 0.0932, 0.773], ["O", 0.6923, 0.8499, 0.7164], ["O", 0.34, 0.6467, 0.6567], ["O", 0.2885, 0.2392, 0.8984], ["Y", 0.3621, 0.8567, 0.81], ["O", 0.8236, 0.6634, 0.9567], ["Lu", 0.1396, 0.7063, 0.8658], ["O", 0.3148, 0.6921, 0.8437], ["O", 0.0254, 0.5323, 0.9597], ["Lu", 0.5784, 0.1095, 0.8755], ["Lu", 0.8787, 0.4327, 0.8074], ["O", 0.1882, 0.3708, 0.8415], ["Y", 0.551, 0.7868, 0.8704], ["O", 0.834, 0.1604, 0.6551], ["Lu", 0.8162, 0.7952, 0.6853], ["Y", 0.6268, 0.6443, 0.9324], ["Y", 0.3826, 0.8976, 0.9335], ["Lu", 0.916, 0.9329, 0.8708], ["O", 0.2089, 0.8512, 0.7163], ["O", 0.6436, 0.3035, 0.9592], ["O", 0.2241, 0.8979, 0.8396], ["Y", 0.1668, 0.5226, 0.7486], ["O", 0.3509, 0.6875, 0.7794], ["O", 0.7357, 0.817, 0.8989], ["O", 0.6719, 0.8228, 0.6567], ["O", 0.4087, 0.0751, 0.904], ["Y", 0.3484, 0.4929, 0.6879], ["Lu", 0.5056, 0.1812, 0.6826], ["Y", 0.017, 0.7327, 0.9316], ["O", 0.5373, 0.0158, 0.7198], ["O", 0.5399, 0.9967, 0.7779], ["Y", 0.349, 0.4413, 0.8786], ["O", 0.7395, 0.5035, 0.8272], ["O", 0.431, 0.6231, 0.9066], ["Y", 0.7172, 0.1865, 0.7461], ["O", 0.5537, 0.9646, 0.8418], ["O", 0.181, 0.336, 0.6575], ["O", 0.948, 0.1107, 0.8965], ["O", 0.5797, 0.9586, 0.9058], ["Lu", 0.3626, 0.0106, 0.7459], ["O", 0.7587, 0.8759, 0.838], ["Y", 0.7793, 0.4961, 0.8745], ["O", 0.8486, 0.1461, 0.7146], ["O", 0.3412, 0.6547, 0.7172], ["O", 0.6615, 0.3366, 0.6557], ["Y", 0.8386, 0.3633, 0.9374]]}, "structure_after_r2scan": {"lattice_angstrom": [[9.567, 5.524, 0.0], [-9.567, 5.524, 0.0], [0.0, 0.0, 45.556]], "sites_fractional": [["Ga", 0.0032, 0.4957, 0.6168], ["Ga", 0.1669, 0.8316, 0.6155], ["Ga", 0.9956, 0.9934, 0.6183], ["Ga", 0.1692, 0.3289, 0.6168], ["Ga", 0.3369, 0.6644, 0.6167], ["Ga", 0.3314, 0.1616, 0.6169], ["Ga", 0.5023, 0.4975, 0.6073], ["Ga", 0.6677, 0.8315, 0.617], ["Ga", 0.5011, 0.0001, 0.6172], ["Ga", 0.6691, 0.3306, 0.6159], ["Ga", 0.8362, 0.6625, 0.6167], ["Ga", 0.8349, 0.1634, 0.6141], ["N", 0.1688, 0.6637, 0.6025], ["N", 0.335, 0.9982, 0.6018], ["N", 0.1644, 0.1605, 0.6028], ["N", 0.3343, 0.4969, 0.6012], ["N", 0.5016, 0.8325, 0.6026], ["N", 0.4999, 0.3286, 0.6016], ["N", 0.6699, 0.6655, 0.6018], ["N", 0.8334, 0.9949, 0.6014], ["N", 0.6674, 0.165, 0.6014], ["N", 0.8365, 0.497, 0.6021], ["N", 0.9988, 0.8297, 0.602], ["N", 0.0046, 0.3318, 0.6017], ["Ga", 0.1666, 0.6663, 0.5595], ["Ga", 0.3339, 0.9995, 0.5593], ["Ga", 0.1656, 0.1652, 0.5598], ["Ga", 0.331, 0.4997, 0.5582], ["Ga", 0.5004, 0.834, 0.5597], ["Ga", 0.4997, 0.3301, 0.5582], ["Ga", 0.6697, 0.6693, 0.5583], ["Ga", 0.8341, 0.9993, 0.5592], ["Ga", 0.6664, 0.1659, 0.559], ["Ga", 0.8343, 0.4999, 0.5594], ["Ga", 0.0001, 0.8336, 0.5595], ["Ga", 0.0007, 0.3336, 0.5592], ["N", 0.0, 0.5, 0.5448], ["N", 0.1667, 0.8333, 0.5448], ["N", 0.0, 0.0, 0.5448], ["N", 0.1667, 0.3333, 0.5448], ["N", 0.3333, 0.6667, 0.5448], ["N", 0.3333, 0.1667, 0.5448], ["N", 0.5, 0.5, 0.5448], ["N", 0.6667, 0.8333, 0.5448], ["N", 0.5, 0.0, 0.5448], ["N", 0.6667, 0.3333, 0.5448], ["N", 0.8333, 0.6667, 0.5448], ["N", 0.8333, 0.1667, 0.5448], ["Ga", 0.0, 0.5, 0.5019], ["Ga", 0.1667, 0.8333, 0.5019], ["Ga", 0.0, 0.0, 0.5019], ["Ga", 0.1667, 0.3333, 0.5019], ["Ga", 0.3333, 0.6667, 0.5019], ["Ga", 0.3333, 0.1667, 0.5019], ["Ga", 0.5, 0.5, 0.5019], ["Ga", 0.6667, 0.8333, 0.5019], ["Ga", 0.5, 0.0, 0.5019], ["Ga", 0.6667, 0.3333, 0.5019], ["Ga", 0.8333, 0.6667, 0.5019], ["Ga", 0.8333, 0.1667, 0.5019], ["N", 0.1667, 0.6667, 0.4878], ["N", 0.3333, 1.0, 0.4878], ["N", 0.1667, 0.1667, 0.4878], ["N", 0.3333, 0.5, 0.4878], ["N", 0.5, 0.8333, 0.4878], ["N", 0.5, 0.3333, 0.4878], ["N", 0.6667, 0.6667, 0.4878], ["N", 0.8333, 1.0, 0.4878], ["N", 0.6667, 0.1667, 0.4878], ["N", 0.8333, 0.5, 0.4878], ["N", 0.0, 0.8333, 0.4878], ["N", 1.0, 0.3333, 0.4878], ["Ga", 0.1667, 0.6667, 0.4449], ["Ga", 0.3333, 1.0, 0.4449], ["Ga", 0.1667, 0.1667, 0.4449], ["Ga", 0.3333, 0.5, 0.4449], ["Ga", 0.5, 0.8333, 0.4449], ["Ga", 0.5, 0.3333, 0.4449], ["Ga", 0.6667, 0.6667, 0.4449], ["Ga", 0.8333, 1.0, 0.4449], ["Ga", 0.6667, 0.1667, 0.4449], ["Ga", 0.8333, 0.5, 0.4449], ["Ga", 0.0, 0.8333, 0.4449], ["Ga", 1.0, 0.3333, 0.4449], ["N", 0.0, 0.5, 0.4308], ["N", 0.1667, 0.8333, 0.4308], ["N", 0.0, 0.0, 0.4308], ["N", 0.1667, 0.3333, 0.4308], ["N", 0.3333, 0.6667, 0.4308], ["N", 0.3333, 0.1667, 0.4308], ["N", 0.5, 0.5, 0.4308], ["N", 0.6667, 0.8333, 0.4308], ["N", 0.5, 0.0, 0.4308], ["N", 0.6667, 0.3333, 0.4308], ["N", 0.8333, 0.6667, 0.4308], ["N", 0.8333, 0.1667, 0.4308], ["Ga", 0.0, 0.5, 0.3879], ["Ga", 0.1667, 0.8333, 0.3879], ["Ga", 0.0, 0.0, 0.3879], ["Ga", 0.1667, 0.3333, 0.3879], ["Ga", 0.3333, 0.6667, 0.3879], ["Ga", 0.3333, 0.1667, 0.3879], ["Ga", 0.5, 0.5, 0.3879], ["Ga", 0.6667, 0.8333, 0.3879], ["Ga", 0.5, 0.0, 0.3879], ["Ga", 0.6667, 0.3333, 0.3879], ["Ga", 0.8333, 0.6667, 0.3879], ["Ga", 0.8333, 0.1667, 0.3879], ["N", 0.1667, 0.6667, 0.3738], ["N", 0.3333, 1.0, 0.3738], ["N", 0.1667, 0.1667, 0.3738], ["N", 0.3333, 0.5, 0.3738], ["N", 0.5, 0.8333, 0.3738], ["N", 0.5, 0.3333, 0.3738], ["N", 0.6667, 0.6667, 0.3738], ["N", 0.8333, 1.0, 0.3738], ["N", 0.6667, 0.1667, 0.3738], ["N", 0.8333, 0.5, 0.3738], ["N", 0.0, 0.8333, 0.3738], ["N", 1.0, 0.3333, 0.3738], ["H", 0.3333, 1.0, 0.3514], ["H", 0.1667, 0.1667, 0.3514], ["H", 0.3333, 0.5, 0.3514], ["H", 0.5, 0.8333, 0.3514], ["H", 0.6667, 0.6667, 0.3514], ["H", 0.6667, 0.1667, 0.3514], ["H", 0.8333, 0.5, 0.3514], ["H", 0.0, 0.8333, 0.3514], ["H", 1.0, 0.3333, 0.3514], ["Ga", 0.0057, 0.508, 0.9994], ["Ga", 0.1687, 0.838, 0.9995], ["Ga", 0.9943, 0.002, 0.9968], ["Ga", 0.1671, 0.3406, 0.0006], ["Ga", 0.3367, 0.6755, 0.0014], ["Ga", 0.3232, 0.1691, 0.9989], ["Ga", 0.4951, 0.4967, 0.9992], ["Ga", 0.6654, 0.8329, 0.0002], ["Ga", 0.501, 0.0041, 0.0098], ["Ga", 0.6604, 0.3338, 0.9995], ["Ga", 0.8299, 0.668, 0.9977], ["Ga", 0.8356, 0.1723, 0.9985], ["N", 0.168, 0.6727, 0.0148], ["N", 0.3333, 0.0063, 0.0144], ["N", 0.1587, 0.1681, 0.0139], ["N", 0.335, 0.5065, 0.0144], ["N", 0.5035, 0.8383, 0.0161], ["N", 0.4945, 0.3305, 0.0142], ["N", 0.6639, 0.665, 0.0137], ["N", 0.8308, 0.0034, 0.0133], ["N", 0.6693, 0.1719, 0.0143], ["N", 0.832, 0.501, 0.0125], ["N", 0.9987, 0.8368, 0.0123], ["N", 0.9985, 0.3382, 0.014], ["Ga", 0.1663, 0.6671, 0.0571], ["Ga", 0.3306, 0.0009, 0.0578], ["Ga", 0.1646, 0.1664, 0.0564], ["Ga", 0.3339, 0.5004, 0.0569], ["Ga", 0.5008, 0.8317, 0.0586], ["Ga", 0.4991, 0.333, 0.0567], ["Ga", 0.6665, 0.6657, 0.0564], ["Ga", 0.8338, 0.0008, 0.0561], ["Ga", 0.6703, 0.1702, 0.0578], ["Ga", 0.8337, 0.5009, 0.0559], ["Ga", 0.9989, 0.8339, 0.0557], ["Ga", 0.0001, 0.3342, 0.0566], ["N", 0.0, 0.5, 0.0711], ["N", 0.1667, 0.8333, 0.0711], ["N", 0.0, 0.0, 0.0711], ["N", 0.1667, 0.3333, 0.0711], ["N", 0.3333, 0.6667, 0.0711], ["N", 0.3333, 0.1667, 0.0711], ["N", 0.5, 0.5, 0.0711], ["N", 0.6667, 0.8333, 0.0711], ["N", 0.5, 0.0, 0.0711], ["N", 0.6667, 0.3333, 0.0711], ["N", 0.8333, 0.6667, 0.0711], ["N", 0.8333, 0.1667, 0.0711], ["Ga", 0.0, 0.5, 0.114], ["Ga", 0.1667, 0.8333, 0.114], ["Ga", 0.0, 0.0, 0.114], ["Ga", 0.1667, 0.3333, 0.114], ["Ga", 0.3333, 0.6667, 0.114], ["Ga", 0.3333, 0.1667, 0.114], ["Ga", 0.5, 0.5, 0.114], ["Ga", 0.6667, 0.8333, 0.114], ["Ga", 0.5, 0.0, 0.114], ["Ga", 0.6667, 0.3333, 0.114], ["Ga", 0.8333, 0.6667, 0.114], ["Ga", 0.8333, 0.1667, 0.114], ["N", 0.1667, 0.6667, 0.1281], ["N", 0.3333, 1.0, 0.1281], ["N", 0.1667, 0.1667, 0.1281], ["N", 0.3333, 0.5, 0.1281], ["N", 0.5, 0.8333, 0.1281], ["N", 0.5, 0.3333, 0.1281], ["N", 0.6667, 0.6667, 0.1281], ["N", 0.8333, 1.0, 0.1281], ["N", 0.6667, 0.1667, 0.1281], ["N", 0.8333, 0.5, 0.1281], ["N", 0.0, 0.8333, 0.1281], ["N", 1.0, 0.3333, 0.1281], ["Ga", 0.1667, 0.6667, 0.171], ["Ga", 0.3333, 1.0, 0.171], ["Ga", 0.1667, 0.1667, 0.171], ["Ga", 0.3333, 0.5, 0.171], ["Ga", 0.5, 0.8333, 0.171], ["Ga", 0.5, 0.3333, 0.171], ["Ga", 0.6667, 0.6667, 0.171], ["Ga", 0.8333, 1.0, 0.171], ["Ga", 0.6667, 0.1667, 0.171], ["Ga", 0.8333, 0.5, 0.171], ["Ga", 0.0, 0.8333, 0.171], ["Ga", 1.0, 0.3333, 0.171], ["N", 0.0, 0.5, 0.1851], ["N", 0.1667, 0.8333, 0.1851], ["N", 0.0, 0.0, 0.1851], ["N", 0.1667, 0.3333, 0.1851], ["N", 0.3333, 0.6667, 0.1851], ["N", 0.3333, 0.1667, 0.1851], ["N", 0.5, 0.5, 0.1851], ["N", 0.6667, 0.8333, 0.1851], ["N", 0.5, 0.0, 0.1851], ["N", 0.6667, 0.3333, 0.1851], ["N", 0.8333, 0.6667, 0.1851], ["N", 0.8333, 0.1667, 0.1851], ["Ga", 0.0, 0.5, 0.228], ["Ga", 0.1667, 0.8333, 0.228], ["Ga", 0.0, 0.0, 0.228], ["Ga", 0.1667, 0.3333, 0.228], ["Ga", 0.3333, 0.6667, 0.228], ["Ga", 0.3333, 0.1667, 0.228], ["Ga", 0.5, 0.5, 0.228], ["Ga", 0.6667, 0.8333, 0.228], ["Ga", 0.5, 0.0, 0.228], ["Ga", 0.6667, 0.3333, 0.228], ["Ga", 0.8333, 0.6667, 0.228], ["Ga", 0.8333, 0.1667, 0.228], ["N", 0.1667, 0.6667, 0.2421], ["N", 0.3333, 1.0, 0.2421], ["N", 0.1667, 0.1667, 0.2421], ["N", 0.3333, 0.5, 0.2421], ["N", 0.5, 0.8333, 0.2421], ["N", 0.5, 0.3333, 0.2421], ["N", 0.6667, 0.6667, 0.2421], ["N", 0.8333, 1.0, 0.2421], ["N", 0.6667, 0.1667, 0.2421], ["N", 0.8333, 0.5, 0.2421], ["N", 0.0, 0.8333, 0.2421], ["N", 1.0, 0.3333, 0.2421], ["H", 0.3333, 1.0, 0.2645], ["H", 0.1667, 0.1667, 0.2645], ["H", 0.3333, 0.5, 0.2645], ["H", 0.5, 0.8333, 0.2645], ["H", 0.6667, 0.6667, 0.2645], ["H", 0.6667, 0.1667, 0.2645], ["H", 0.8333, 0.5, 0.2645], ["H", 0.0, 0.8333, 0.2645], ["H", 1.0, 0.3333, 0.2645], ["O", 0.9879, 0.9024, 0.7181], ["Y", 0.5227, 0.3056, 0.8077], ["O", 0.9835, 0.9679, 0.6585], ["Y", 0.0172, 0.7229, 0.7436], ["O", 0.1966, 0.3771, 0.7786], ["Y", 0.163, 0.9902, 0.6845], ["O", 0.9753, 0.5003, 0.8503], ["O", 0.8502, 0.1184, 0.7742], ["O", 0.829, 0.1863, 0.9577], ["O", 0.2127, 0.725, 0.9093], ["O", 0.8701, 0.2238, 0.8265], ["O", 0.3298, 0.138, 0.7168], ["Y", 0.6323, 0.4627, 0.7434], ["O", 0.2103, 0.8548, 0.7757], ["O", 0.3375, 0.159, 0.6569], ["O", 0.9109, 0.7905, 0.7826], ["Y", 0.1201, 0.9545, 0.801], ["Y", 0.8294, 0.4874, 0.6846], ["O", 0.4781, 0.2023, 0.8504], ["O", 0.0057, 0.4867, 0.6579], ["O", 0.1971, 0.8634, 0.9601], ["Y", 0.6807, 0.0016, 0.6823], ["O", 0.909, 0.5696, 0.9048], ["O", 0.8024, 0.6227, 0.7191], ["O", 0.5247, 0.4892, 0.7867], ["Y", 0.3439, 0.5323, 0.8109], ["O", 0.355, 0.1571, 0.7795], ["O", 0.0883, 0.0686, 0.8382], ["Lu", 0.2607, 0.0661, 0.8712], ["O", 0.4892, 0.4689, 0.9596], ["O", 0.7642, 0.2822, 0.8902], ["O", 0.5802, 0.4601, 0.9], ["O", 0.516, 0.0179, 0.6576], ["Y", 0.2654, 0.2609, 0.7462], ["Lu", 0.7038, 0.0023, 0.8085], ["Y", 0.2054, 0.6972, 0.6831], ["O", 0.2891, 0.1677, 0.9596], ["O", 0.1727, 0.3671, 0.961], ["Y", 0.9839, 0.3132, 0.8688], ["O", 0.6889, 0.3241, 0.779], ["Lu", 0.0042, 0.3058, 0.6811], ["Y", 0.7734, 0.9942, 0.9316], ["O", 0.822, 0.6454, 0.6569], ["O", 0.3591, 0.7211, 0.9626], ["O", 0.1475, 0.4, 0.9013], ["O", 0.1662, 0.8322, 0.6555], ["Y", 0.5137, 0.8078, 0.7455], ["O", 0.0312, 0.5564, 0.714], ["Y", 0.1239, 0.1949, 0.9324], ["Y", 0.7033, 0.6814, 0.8098], ["Y", 0.8703, 0.942, 0.7525], ["O", 0.0687, 0.9024, 0.8923], ["O", 0.6652, 0.8204, 0.7803], ["Y", 0.4654, 0.2829, 0.9319], ["O", 0.6664, 0.3208, 0.7162], ["O", 0.0073, 0.5434, 0.7748], ["O", 0.5126, 0.5898, 0.8441], ["Lu", 0.224, 0.5516, 0.9353], ["O", 0.4537, 0.436, 0.7213], ["O", 0.971, 0.0092, 0.9565], ["O", 0.1667, 0.3587, 0.7164], ["O", 0.6535, 0.8223, 0.9604], ["Lu", 0.0487, 0.2115, 0.8053], ["O", 0.0807, 0.0893, 0.7723], ["O", 0.7, 0.8595, 0.7176], ["O", 0.3393, 0.6451, 0.6564], ["O", 0.2847, 0.2366, 0.8987], ["Y", 0.3562, 0.8462, 0.8098], ["O", 0.8241, 0.6674, 0.9573], ["Lu", 0.1448, 0.6916, 0.8654], ["O", 0.3109, 0.6813, 0.8437], ["O", 0.0271, 0.5287, 0.9586], ["Lu", 0.5742, 0.1023, 0.8761], ["Lu", 0.8747, 0.4274, 0.8077], ["O", 0.1853, 0.3652, 0.8404], ["Y", 0.5544, 0.7836, 0.8707], ["O", 0.8435, 0.159, 0.6537], ["Lu", 0.8182, 0.7974, 0.6852], ["Y", 0.6279, 0.6426, 0.9325], ["Y", 0.3779, 0.8884, 0.9333], ["Lu", 0.921, 0.9474, 0.8713], ["O", 0.2111, 0.85, 0.716], ["O", 0.6459, 0.3094, 0.9589], ["O", 0.2136, 0.8831, 0.84], ["Y", 0.165, 0.5201, 0.7482], ["O", 0.3443, 0.6795, 0.7791], ["O", 0.7432, 0.8161, 0.8992], ["O", 0.6746, 0.826, 0.657], ["O", 0.4087, 0.0708, 0.9053], ["Y", 0.3496, 0.4921, 0.6879], ["Lu", 0.5062, 0.1785, 0.6831], ["Y", 0.018, 0.7589, 0.9311], ["O", 0.5368, 0.016, 0.7197], ["O", 0.5325, 0.9863, 0.778], ["Y", 0.3512, 0.4399, 0.8786], ["O", 0.7397, 0.5037, 0.8264], ["O", 0.4313, 0.623, 0.9064], ["Y", 0.7176, 0.1832, 0.7459], ["O", 0.5468, 0.9559, 0.8422], ["O", 0.1857, 0.339, 0.6569], ["O", 0.9393, 0.1161, 0.8961], ["O", 0.5771, 0.9502, 0.9059], ["Lu", 0.361, 0.0063, 0.746], ["O", 0.7569, 0.8728, 0.8382], ["Y", 0.7492, 0.4676, 0.8735], ["O", 0.8427, 0.1767, 0.7114], ["O", 0.3402, 0.6532, 0.7169], ["O", 0.6613, 0.3346, 0.6559], ["Y", 0.8394, 0.3761, 0.9363]]}, "definitions": "The barrier for holes is the channel's valence edge less the insulator's, and that for electrons is the insulator's conduction edge less the channel's. By our own rule, the glass's valence edge passes over one filled level for every 20 anions, which in oxides usually puts it 0.2 to 0.7 eV under the highest, and with nitrogen can put it further. Its conduction edge passes over up to as many empty levels that are spread over fewer than ten atoms.", "run_times": ["r²SCAN and HSE06 on the channel's crystal (4 atoms): 11 s on 16 vCPUs (Intel Xeon).", "melt, quench and vibrations of the glass with PET-MAD, 6 runs (100 atoms): 2,260 to 3,544 s each on 4 vCPUs (AMD EPYC).", "r²SCAN relaxation of the glass in the DFT code, 6 runs (100 atoms): 144 to 1,182 s each on 16 vCPUs (AMD EPYC, Intel Xeon).", "levels of the glass in the DFT code, once with HSE06 and twice with dielectric-dependent PBE0, 6 runs (100 atoms): 409 to 919 s each on 16 vCPUs (AMD EPYC, Intel Xeon).", "melt and quench of the insulator on the channel with PET-MAD, 10 runs (277 atoms): 638 to 1,367 s each on 16 vCPUs (AMD EPYC, Intel Xeon).", "r²SCAN relaxation of the stack in the DFT code, 10 runs (367 atoms): 310 to 1,149 s each on 16 vCPUs (AMD EPYC, Intel Xeon)."]}